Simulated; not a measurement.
{"formula": "LaGeBO5", "space_group": "P3_1", "property": "surface energy and band edges", "of": {"face": "(1 0 -1 0)", "terminations": ["half a plane of O, with O at 0.81 Å and O at 1.18 Å beneath it as cut", "half a plane of O, with O at 0.23 Å and O at 0.33 Å beneath it as cut"]}, "method": {"name": "r²SCAN on a slab", "program": "dft"}, "notes": ["The cut leaves half of one plane on each side, and a face that ends in a whole plane can have very different values.", "The cut breaks 10.4 La–O (2.41 to 2.73 Å), 3.1 B–O (1.50 to 1.51 Å) and 1.0 Ge–O (1.78 Å) bonds per nm², for the two new faces together.", "The slab's two sides differ, so its energy and stress are their means, and any pair of numbers is in the order of the terminations.", "The slab is bare and stoichiometric. A learned potential (PET-OMat) chose its cut.", "The remaining notes are on the crystal's structure and ground state.", "The gap in r²SCAN is typically 20 to 30% too narrow, by our tests."], "caution": "Some of these results are doubtful; see the notes after them.", "structure": {"cell": {"a": 7.016, "c": 6.866}, "sites": [["La", "3a", 0.0017, 0.412, 0], ["Ge", "3a", 0.4207, 0.006, 0.167], ["B", "3a", 0.0144, 0.8992, 0.9736], ["O", "3a", 0.0137, 0.0571, 0.11], ["O", "3a", 0.1394, 0.6126, 0.6728], ["O", "3a", 0.1549, 0.3479, 0.3452], ["O", "3a", 0.3266, 0.1419, 0.3257], ["O", "3a", 0.5478, 0.3897, 0.6564]], "relaxed_in": "r²SCAN", "starting_structure": "a measured one from the Crystallography Open Database", "slab": {"atoms": 144, "thickness_A": 18.2, "surface_cell": {"a": 7.02, "b": 13.73, "gamma": 90.0}}}, "values": {"mean_surface_energy_J_per_m2": null, "ionisation_energy_eV": null, "electron_affinity_eV": null}, "ground_state": {"method": "r²SCAN", "program": "dft", "energy_above_hull_meV_per_atom": 0, "magnetic_order": "none"}, "notes_on_the_results": {"notes": ["As cut, the slab has an electric field inside, from a polar cut or from charge that passes between its sides, and it wasn't relaxed. Another termination of this face needn't have one. Such a field tilts a slab's levels, and makes its energy depend on its thickness. So its figures are unreliable, and none is given as a value."], "on_the_method": {"known_error": "None applies, since it gives no value."}}, "run_times": {"this_property": ["The learned potential PET-OMat, first guess at the structure, which DFT may not use (24 atoms): 11 s on 4 vCPUs (AMD EPYC).", "The learned potential PET-OMat, screening and relaxations of candidate slabs, 4 runs (at most 128 atoms): from 3.0 min (1 face) to 9.8 min (13 faces) on 16 vCPUs, summing to 20 min.", "r²SCAN single point, 22 runs: from 11 s (24 atoms, 54 k-points) to 11 min (144 atoms, 32 k-points, cell with vacuum) on 16 vCPUs (AMD EPYC), summing to 68 min.", "r²SCAN single point, 3 runs (24 atoms): from 25 s (36 k-points) to 29 s (42 k-points) on 4 vCPUs (AMD EPYC), summing to 80 s.", "r²SCAN relaxation in a fixed cell, 4 runs (cell with vacuum): from 41 s (48 atoms, 9 k-points, 7 steps) to 8.1 min (144 atoms, 6 k-points, 17 steps) on 16 vCPUs (AMD EPYC), summing to 12 min.", "r²SCAN single point with band energies, 2 runs (cell with vacuum): 85 s (72 atoms, 9 k-points, bands at 20 k-points) and 5.6 min (144 atoms, 6 k-points, bands at 17 k-points) on 16 vCPUs (AMD EPYC).", "r²SCAN single point with band energies, 2 runs (24 atoms, bands at 1 k-point): 12 s (18 k-points) and 15 s (3×3×3 k-mesh) on 4 vCPUs (AMD EPYC).", "HSE06 single point with band energies (24 atoms, 18 k-points, bands at 2 k-points): 27 s on 16 vCPUs (AMD EPYC).", "HSE06 single point (48 atoms, 4 k-points, cell with vacuum): 17 min on 16 vCPUs (AMD EPYC).", "Together these used 33 vCPU-hours.", "These runs were for 6 cuts of its faces together."]}}